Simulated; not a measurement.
{"formula": "ScPd2Pb", "space_group": "Fm-3m", "property": "orbital make-up of the electronic states", "method": {"name": "r²SCAN, with Löwdin's projections of the states", "program": "our DFT code", "known_error": "In our tests on 61 crystals, our DFT code and VASP agreed within 0.05 eV on a centre and 1 point on a share nine times in ten, but another choice of orbitals often changes a share by 10 to 60% of itself, and typically moves a centre by 0.1 eV, or by 0.3 for an early metal's d and 0.7 for a metal's p."}, "notes": ["Our DFT code projects the states on free atoms' orbitals, made orthogonal by Löwdin's method, and our own script averages over energy, so counts and shares are approximate.", "A shell's centre is the mean energy of the middle 80% of its filled states, over all its element's atoms, and its marks are the means around their 10% and 90% points. Its count includes its share of the bonds, so a formally empty shell has one too.", "Energies are from the Fermi level, and states are counted down to −12 eV, or −17 for Sc 3d, Pb 6s and Pb 6p. A shell may have gaps between its marks, so its centre is a mean and needn't be a level. Weight in a distant band can pull a mark far out, and the centre too.", "Densities of states are of both spins, and are converged to about 5%, except beside narrow peaks and in dips. Those at the Fermi level are averaged over about 0.1 eV, so beside a steep edge they take in its tail.", "The rest of the states lies in shells that aren't named, such as most elements' outer s, or in no orbital, as between the atoms. Most metals' empty p shells aren't projected on, so their neighbours' counts and shares take in part of that weight.", "The d shell of Sc is wide enough to take in part of the neighbours' states, so its weight in the filled states and at the Fermi level can be too high.", "These states are calculated without spin–orbit coupling, which would split Pb 6p."], "values": {"filled_shells": {"Sc 3d": {"electrons_per_atom": 1.7, "centre_eV": -2.48, "lower_mark_eV": -5.5, "upper_mark_eV": -0.3}, "Pd 4d": {"electrons_per_atom": 9.4, "centre_eV": -3.31, "lower_mark_eV": -4.5, "upper_mark_eV": -2.0}, "Pb 6s": {"electrons_per_atom": 1.5, "centre_eV": -9.38, "lower_mark_eV": -10.3, "upper_mark_eV": -3.5}, "Pb 6p": {"electrons_per_atom": 3.0, "centre_eV": -3.27, "lower_mark_eV": -5.4, "upper_mark_eV": -0.5}}, "states_at_the_fermi_level_per_eV_per_atom": 0.44, "mean_states_per_eV_per_atom_in_ranges_from_the_fermi_level": {"−1.5 to 0 eV": 0.54, "−0.3 to 0 eV": 0.46, "0 to 0.3 eV": 0.45, "0 to 1.5 eV": 0.41}, "shares_at_the_fermi_level_percent": {"Sc 3d": 34, "Pb 6p": 28, "Pd 4d": 27, "Pb 6s": 2, "the rest": 9}, "states_at_the_fermi_level_per_eV_per_atom_of_its_element": {"Sc 3d": 0.6, "Pd 4d": 0.24, "Pb 6s": 0.044, "Pb 6p": 0.49}}, "structure": {"cell": {"a": 6.638}, "sites": [["Sc", "4a", 0, 0, 0], ["Pd", "8c", 0.25, 0.25, 0.25], ["Pb", "4b", 0.5, 0.5, 0.5]], "relaxed_in": "r²SCAN", "starting_structure": "a calculated one from the Materials Cloud three-dimensional crystals database, as copied in the data set Massive Atomic Diversity"}, "ground_state": {"method": "r²SCAN", "program": "our DFT code", "energy_above_hull_meV_per_atom": 9, "magnetic_order": "none"}, "notes_on_the_results": {"notes": ["Within 1.5 eV of the Fermi level the density of states, per eV and atom and averaged over about 0.1 eV, is highest (0.98) at −1.10 eV. It stays above half of that from −1.28 to −0.43 eV. Within 1.5 eV of the Fermi level it is lowest (0.14) at the lower end of that range."]}, "run_times": {"this_property": ["Our DFT code, r²SCAN single point with density of states (4 atoms, 9×9×9 k-mesh, 17×17×17 k-mesh for the density of states): 11 s on 4 vCPUs (AMD EPYC)."]}}